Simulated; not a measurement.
{"formula": "LiBeN2H5F4", "space_group": "Pna2_1", "property": "band gap", "method": {"name": "HSE06, without phonons or spin–orbit coupling, but for the values that name the coupling", "program": "dft"}, "notes": ["HSE06's band edges were sought on its k-mesh, at points where the ground state's bands lie at or near their edges, and where its own levels pointed to a narrower gap. So a place that symmetry doesn't fix is usually taken from those bands, and is only rough.", "Coordinates of k are in the reciprocal axes of the conventional cell."], "structure": {"cell": {"a": 9.789, "b": 8.807, "c": 5.046}, "sites": [["Li", "4a", 0.1817, 0.0635, 0], ["Be", "4a", 0.158, 0.8712, 0.4995], ["N", "4a", 0.0222, 0.5868, 0.9861], ["N", "4a", 0.0562, 0.275, 0.4916], ["H", "4a", 0.0099, 0.5397, 0.8009], ["H", "4a", 0.0265, 0.1986, 0.349], ["H", "4a", 0.0463, 0.2265, 0.6766], ["H", "4a", 0.122, 0.6174, 0.0039], ["H", "4a", 0.1575, 0.3009, 0.4593], ["F", "4a", -0.0025, 0.8587, 0.4821], ["F", "4a", 0.195, 0.8868, 0.8003], ["F", "4a", 0.2029, 0.015, 0.3496], ["F", "4a", 0.2215, 0.7274, 0.3803]], "relaxed_in": "r²SCAN", "starting_structure": "a measured one from the Crystallography Open Database"}, "values": {"band_gap_eV": 7.53, "gap_type": "direct", "valence_top_at": "near k = (0, 0.17, 0)", "conduction_bottom_at": "near k = (0, 0.17, 0)", "least_direct_gap_eV": 7.53, "band_gap_with_spin_orbit_eV": 7.53}, "ground_state": {"method": "r²SCAN", "program": "dft", "energy_above_hull_meV_per_atom": 107, "band_gap_eV": 6.3, "magnetic_order": "none"}, "notes_on_the_results": {"notes": ["The valence bands are as high at Γ, to within 0.01 eV.", "Spin–orbit coupling doesn't change the gap in r²SCAN on this structure, and so is taken not to change HSE06's."], "on_the_method": {"known_error": "In our tests on 19 halides to which it gave over 6 eV, HSE06 was 2 eV narrower than the measured gap on average."}}, "run_times": {"this_property": ["HSE06 single point with band energies (52 atoms, 18 k-points, bands at 7 k-points): 48 s on 16 vCPUs (AMD EPYC).", "r²SCAN+SOC single point with band energies (52 atoms, 24 k-points, with a search for the band edges over many further k-points): 2.2 min on 16 vCPUs (AMD EPYC).", "Together these used 47 vCPU-minutes.", "Of these, the runs added for a study of the band edges with spin–orbit coupling (methods run: r²SCAN+SOC) used 35 vCPU-minutes.", "A calculation may also rest on runs that weren't added for it."]}}